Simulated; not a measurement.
{"formula": "Y4PtGa3", "space_group": "Pmm2", "property": "optical response and colour of a metal", "method": {"name": "r²SCAN", "program": "dft", "known_error": "In our tests on 21 metals, its reflectance near 633 nm missed the measured one by 4 percentage points in the median, but by 19 to 28 in copper, TiN and AuAl₂, and in an earlier test by 38 in VN."}, "notes": ["The spectrum is that of independent particles, without local fields or spin–orbit coupling. The free electrons' damping isn't calculated, but taken as 0.1 eV. The transitions between bands are smeared by 0.1 eV, and their lifetimes, which would smooth peaks and dips, are left out.", "A reflectance is a flat surface's at normal incidence, and the colour is that of its mirror reflection in daylight. They and ε are means over polarisations. The film is free-standing and has that mean ε, and the sunlight is AM1.5G. The sphere is far smaller than the wavelength, and a value for a range is a mean over photon energy.", "The lowest plasmon is taken as the first energy at which ε₁ rises through zero with an ε₂ under 2, or under 5 if that zero is sharp. The strongest peak of energy loss can lie far higher. Over 8 eV ε₁ often grazes zero, so the plasmon can be many eV wide, and another zero could have counted. Its energy hasn't been tested against measurement."], "structure": {"cell": {"a": 4.114, "b": 4.17, "c": 10.924}, "sites": [["Y", "1a", 0, 0, 0], ["Y", "1b", 0, 0.5, 0.2901], ["Y", "1c", 0.5, 0, 0.5139], ["Y", "1d", 0.5, 0.5, 0.787], ["Pt", "1a", 0, 0, 0.7277], ["Ga", "1b", 0, 0.5, 0.5683], ["Ga", "1c", 0.5, 0, 0.2205], ["Ga", "1d", 0.5, 0.5, 0.0767]], "relaxed_in": "r²SCAN", "starting_structure": "a calculated one from the Alexandria database"}, "values": {"unscreened_plasma_energy_of_free_electrons_eV": 2.59, "least_unscreened_plasma_energy_over_polarisations_eV": 1.39, "polarisation_of_plasmon_and_onset": "along a", "lowest_plasmon_eV": 13.56, "interband_onset_eV": null, "reflectance_percent": {"450 nm": 38, "550 nm": 49, "633 nm": 53, "650 nm": 52}, "permittivity_at_633_nm": {"ε1": -2.5, "ε2": 15}, "interband_ε2": {"0.5 eV": 67, "0.75 eV": 40, "1 eV": 32, "1.25 eV": 25, "1.5 eV": 19, "2 eV": 15, "3 eV": 8.2, "5 eV": 9.0}, "plasmonic_quality_−ε1/ε2_at_633_nm": 0.16, "colour_CIELAB": {"L*": 75, "a*": 0, "b*": 12, "C*": 12}, "sunlight_absorbed_by_an_opaque_piece_percent": 45, "daylight_through_a_10_nm_film_percent": 36, "width_of_hyperbolic_range_eV": 0.0, "absorption_of_a_small_sphere_in_water_um2_per_um3": {"400 to 700 nm": 23, "700 to 1350 nm": 6.8}, "mean_interband_ε2_from_800_to_2500_nm": 34}, "ground_state": {"method": "r²SCAN", "program": "dft", "energy_above_hull_meV_per_atom": 38, "magnetic_order": "none"}, "notes_on_the_results": {"notes": ["The free electrons' plasma energy is 2.59 eV (3.4 along a, 2.5 along b and 1.4 along c). The plasmon is given for light polarised along a, where the crystal conducts best. That polarisation's ε₁ first rises through zero at 1.72 eV, but with an ε₂ of 11 that is too damped to count as a plasmon. The lowest zero that is sharp, or has little loss, is the plasmon at 13.56 eV.", "For light polarised along a, the ε₂ of the transitions between bands is already over 1 at 0.3 eV, the lowest energy that is looked at, so no onset is given. A clear window, in which it stays under 1 just above the plasmon, is looked for only where the plasmon lies under 5 eV.", "At 633 nm, depending on the polarisation, it reflects 49% along a, 52% along b and 57% along c, a contrast of 8 points.", "The absorption of a small sphere of it in water has no strong, clear peak between 0.5 and 5 eV, but rises to 48 μm² per μm³ by 5 eV. The sphere's plasmon needs ε₁ near −3.5 and a small ε₂.", "From 0.3 eV, the lowest energy that is looked at, to 1.59 eV, ε₁ is negative for one polarisation and positive for another, and that is the widest of several such stretches. But to count as hyperbolic it has to be larger in size than ε₂ in both, and no such range is 0.05 eV wide. Within that stretch it comes nearest at 0.30 eV, where ε is −78 + 148i along a, −32 + 143i along b and 34 + 81i along c."]}, "run_times": {"this_property": ["r²SCAN single point with independent-particle optics (8 atoms, 336 k-points, 168-point k-mesh for the optics, 130 bands, k·p interpolation between the k-points): 1.9 min on 4 vCPUs (Intel Xeon)."]}}